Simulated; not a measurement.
{"formula": "Sr3Cu2P4", "space_group": "C2/m", "property": "plasma frequency and Fermi velocity", "method": {"name": "r²SCAN", "program": "The DFT code and BoltzTraP2 26.3.1", "known_error": "In our tests on 28 metals, its plasma frequencies missed the measured ones by 13% in the median and were mostly too high, most of all in the magnets Fe and FeSn, at 1.7 and 2.6 times the measured."}, "notes": ["The sums over the Fermi surface are at 300 K, without spin–orbit coupling. The plasma frequency is Drude's, unscreened. All electrons are taken to have one mean free path λ, which isn't calculated. Correlations that make electrons heavier are left out."], "caution": "Some of these results are doubtful; see the notes after them.", "values": {"plasma_frequency_eV": 1.82, "rms_fermi_velocity_1e5_m_per_s": 4.81, "resistivity_times_mean_free_path_1e-16_ohm_m2": 80.8, "lowest_plasma_frequency_eV": 0.76, "highest_plasma_frequency_eV": 2.63, "resistivity_times_mean_free_path_along_best_axis_1e-16_ohm_m2": 47.1, "resistivity_times_mean_free_path_along_worst_axis_1e-16_ohm_m2": 310}, "structure": {"cell": {"a": 11.372, "b": 4.066, "c": 8.559, "beta": 100.96}, "sites": [["Sr", "2a", 0, 0, 0], ["Sr", "4i", 0.3605, 0, 0.344], ["Cu", "4i", 0.3662, 0, 0.7344], ["P", "4i", 0.0874, 0, 0.3562], ["P", "4i", 0.2783, 0, 0.9511]], "relaxed_in": "r²SCAN", "starting_structure": "a calculated one from the Alexandria database"}, "ground_state": {"method": "r²SCAN", "program": "dft", "energy_above_hull_meV_per_atom": 44, "magnetic_order": "none"}, "notes_on_the_results": {"notes": ["The plasma frequency is 2.63 eV along b, 1.58 along [10−1] and 0.76 at 17° from [101], with a root mean square of 1.82. On their own k-mesh, these sums have 0.12 states per eV and atom at the Fermi level.", "The resistivity times λ is 47.1 × 10⁻¹⁶ Ω m² along b, 78.8 along [10−1] and 310 at 16° from [101], with a harmonic mean of 80.8.", "A check of the slopes at some points suggests that the interpolation makes the plasma frequency about 3% too low."]}, "run_times": {"this_property": ["r²SCAN single point with band energies, 21 runs (9 atoms, 240 k-points): from 10 s (bands at 320 k-points) to 51 s (bands at 1,887 k-points) on 16 vCPUs, summing to 8.8 min.", "BoltzTraP2, band interpolation and Boltzmann transport, 4 runs (9 atoms): from 2 s (3 bands, 353 irreducible k-points) to 27 s (3 bands, 2,393 irreducible k-points) on 4 vCPUs (AMD EPYC), summing to 36 s.", "BoltzTraP2, band interpolation and Boltzmann transport, 2 runs (9 atoms, 3 bands): 1.8 min (6,388 irreducible k-points) and 8.7 min (13,208 irreducible k-points) on 32 vCPUs.", "Together these used 8.0 vCPU-hours."]}}